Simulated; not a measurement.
{"formula": "Cu3GeBr2F6", "space_group": "C2/m", "property": "Bader charges", "method": {"name": "r²SCAN+U (U = 3 eV on Cu), with Bader's analysis of the density", "program": "our DFT code", "known_error": "In our tests on over 100 crystals, our DFT code's and VASP's mean charges of an element differed by 0.01 e in the median, and by about 0.3 e at most, in perchlorates, where our DFT code's match a calculation with all the electrons."}, "notes": ["Sites are numbered by element in the order of the structure's list, and are given only where an element's atoms differ by 0.05 e or more.", "A Bader charge is not an oxidation state: in a salt it's usually smaller, and in an alloy it also counts how the atoms share the space.", "Our own script averages the atoms' charges, and gives any maximum of the density on a bond between two like atoms of a non-metal or metalloid to those atoms.", "Electrons between the atoms, as in an electride, count as an atom's unless the density has a maximum there.", "The remaining notes are on the crystal's structure and ground state.", "r²SCAN+U can choose the wrong magnetic order, or give one to a crystal that really has none."], "caution": "The crystal's structure or ground state is in some doubt; see the notes after the results.", "structure": {"cell": {"a": 12.888, "b": 5.913, "c": 4.769, "beta": 92.82}, "sites": [["Cu", "2a", 0, 0, 0], ["Cu", "4f", 0.25, 0.25, 0.5], ["Ge", "2d", 0, 0.5, 0.5], ["Br", "4i", 0.1854, 0, 0.1525], ["F", "4i", 0.3771, 0, 0.6619], ["F", "8j", 0.0481, 0.2796, 0.7372]], "relaxed_in": "r²SCAN+U (U = 3 eV on Cu)", "starting_structure": "a calculated one from the Alexandria database"}, "values": {"mean_charges_e": {"Cu": 0.85, "Ge": 2.79, "Br": -0.4, "F": -0.75}, "charges_of_unlike_sites_e": {"Cu1": 1.13, "Cu2": 0.7}, "mean_basin_volumes_Å3": {"Cu": 13.0, "Ge": 5.5, "Br": 28.1, "F": 13.5}}, "ground_state": {"method": "r²SCAN+U", "program": "our DFT code", "energy_above_hull_meV_per_atom": 85, "magnetic_order": "ferromagnetic"}, "notes_on_the_results": {"notes": ["The remaining notes are on the crystal's structure and ground state.", "The ground state's Fermi level lies about 0.3 eV below a gap of about 2.2 eV, with 1 hole between them for every 12 atoms.", "The crystal comes out as a metal with its U, which suits insulators: a U favours moments, and an order of charges or orbitals that would open a gap can be missed."]}, "run_times": {"this_property": ["Our DFT code, r²SCAN+U single point with Bader charges (12 atoms, 576 k-points, spin-polarised): 64 s on 16 vCPUs (AMD EPYC)."]}}